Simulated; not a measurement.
{"formula": "La5Ag2Al", "space_group": "I4/mcm", "property": "Bader charges", "method": {"name": "r²SCAN, with Bader's analysis of the density", "program": "our DFT code", "known_error": "In our tests on over 100 crystals, our DFT code's and VASP's mean charges of an element differed by 0.01 e in the median, and by about 0.3 e at most, in perchlorates, where our DFT code's match a calculation with all the electrons."}, "notes": ["Sites are numbered by element in the order of the structure's list, and are given only where an element's atoms differ by 0.05 e or more.", "A Bader charge is not an oxidation state: in a salt it's usually smaller, and in an alloy it also counts how the atoms share the space.", "Our own script averages the atoms' charges, and gives any maximum of the density on a bond between two like atoms of a non-metal or metalloid to those atoms.", "Electrons between the atoms, as in an electride, count as an atom's unless the density has a maximum there."], "caution": "The crystal's structure or ground state is in some doubt; see the notes after the results.", "structure": {"cell": {"a": 8.503, "c": 13.442}, "sites": [["La", "4c", 0, 0, 0], ["La", "16l", 0.1619, 0.6619, 0.1532], ["Ag", "8h", 0.3734, 0.8734, 0], ["Al", "4a", 0, 0, 0.25]], "relaxed_in": "r²SCAN", "starting_structure": "a calculated one from the Alexandria database"}, "values": {"mean_charges_e": {"La": 0.92, "Ag": -1.43, "Al": -1.74}, "charges_of_unlike_sites_e": {"La1": 1.08, "La2": 0.88}, "mean_basin_volumes_Å3": {"La": 28.6, "Ag": 31.2, "Al": 37.3}}, "ground_state": {"method": "r²SCAN", "program": "our DFT code", "energy_above_hull_meV_per_atom": 36, "magnetic_order": "ferromagnetic"}, "notes_on_the_results": {"notes": ["The remaining notes are on the crystal's structure and ground state.", "DFT often gives a metal weak moments that the real one lacks, so this one's may not be real."]}, "run_times": {"this_property": ["Our DFT code, r²SCAN single point with Bader charges (16 atoms, 200 k-points, spin-polarised): 66 s on 16 vCPUs (Intel Xeon)."]}}